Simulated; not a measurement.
{"material": "amorphous SiO₂/largely crystalline HfO₂ with an oxide layer of 75% Pb and 25% V", "family": "dipole layers between amorphous silica and largely crystalline hafnia", "design": {"dopant": "Pb", "codopant": "V", "share": 25}, "added_cations_1e14_per_cm2": {"Pb": 5.44, "V": 1.81}, "method": "Learned potentials made this structure. NEP89 quenched the two films, and PET-MAD relaxed them, and then, with every mass set to 25 u, melted the middle of the stack at 5000 K, held it at 3200 K for 4.5 ps, cooled it to 1400 K in 9 ps and then to 100 K, and relaxed it. r²SCAN at 500 eV (PAW, Γ point, dipole correction) then relaxed it for up to 12 steps, towards 0.12 eV/Å. Atoms tagged 0 stayed where the potentials put them, and those tagged 2 moved as one body. The undoped stacks' and crystalline oxides' values were calculated beforehand in the DFT code, with the same PAW files. A threshold shift is the vacuum step of a blank, which is the same stack with a layer of HfO₂, less this stack's.", "check_against_measurements": "This method missed its check: for six elements, differences between mean shifts were 0.32 V off, where 0.25 was allowed and predicting no change gives 0.44. That supports a large change's direction, and not its size. The other quantities are unchecked. No measured shift was compared for Pb. No measured shift was compared for V.", "limits": "There is no silicon channel, gate metal or fixed charge, and the layer was put at the interface by hand. The potentials have no explicit long-range electrostatics. PET-MAD's energies favour large dipoles more than r²SCAN's do, so it probably exaggerates differences between layers. The slab's free faces can set its gap. The melt's height is fixed by an assumed volume for each oxide, which the added thickness mostly repeats.", "note": "This is one small glass. Its step scatters from glass to glass by 0.6 to 1.2 V, depending on the layer, so only the mean of many is a prediction. A state's shares are as the DFT code divides it among the atoms, and another division would give other shares.", "zero_of_the_shifts": "The blank only adds HfO₂ to HfO₂, which should shift nothing, yet its vacuum step lies 0.26 ± 0.05 V from that of the stack with no layer, for an unknown cause. So the zero of these shifts is unsure by about that much, and those from the blank were mostly more negative than the measured ones.", "threshold_shift_of_all_cells_V": {"mean": -0.784, "standard_error": 0.07, "cells": 127, "mean_from_the_stack_with_no_layer": -0.523}, "r2SCAN": {"vacuum_step_hafnia_less_silica_eV": -1.391, "slab_gap_eV": 2.754, "highest_filled_state_shares": {"O": 0.71, "Si": 0.02, "Hf": 0.01, "Pb": 0.24, "V": 0.02}, "lowest_empty_state_shares": {"O": 0.27, "Si": 0.0, "Hf": 0.03, "Pb": 0.02, "V": 0.68}, "threshold_shift_V": -0.536, "largest_force_left_eV_per_angstrom": 0.428, "dopants": {"Pb": {"effective_coordination_number": 3.05, "oxygen_bond_angstrom": 2.305, "share_of_its_oxygens_on_Si": 0.47, "share_of_its_oxygens_on_Hf": 0.4}, "V": {"effective_coordination_number": 3.98, "oxygen_bond_angstrom": 1.741, "share_of_its_oxygens_on_Si": 0.12, "share_of_its_oxygens_on_Hf": 0.62}}, "Si_O_Si_bridges": 43, "oxygens_on_one_Si": 10, "O_O_bonds": 0}, "structure_from_the_learned_potentials": {"cell_angstrom": [10.5, 10.5, 30.0], "elements": "O O O O Si O O Si Si Si O O Si O O O O Si Si O O O O O Si Si O Si O O O O O Si Si Si O Si Si Si Si O O O O O O Si O O O O O O O O O O Si Si Si O O Si O O Si O O O Si O O O O O Hf O O Hf O O O O Hf O O O O O O O Hf O Hf O Hf O O Hf O O Hf Hf Hf Hf O Hf Hf O O Hf O O Hf O O O O O O Hf Hf O Hf O O O O O Hf Hf Hf O O Hf O Hf O O Hf O O O O Pb O Pb O O Pb O O O O V Pb Pb O V Pb O O", "tags": "1011010000011000100100010110010101111111100011011001010111101110100100012111122221221221111122111222111211122112121221212111211212122222122112221111111111111111111", "positions_angstrom": [[1.423, 6.507, 10.818], [8.428, 9.501, 7.531], [1.282, 2.336, 9.689], [7.562, 6.629, 10.909], [6.46, 1.243, 6.055], [8.913, 8.504, 12.204], [7.334, 5.438, 5.772], [0.918, 10.482, 6.569], [5.293, 10.36, 8.299], [8.407, 6.592, 6.23], [3.147, 2.494, 6.138], [7.547, 3.973, 10.634], [7.671, 8.216, 11.258], [2.041, 4.934, 6.108], [6.105, 4.55, 8.021], [6.341, 0.931, 7.647], [5.116, 10.23, 9.896], [0.314, 2.493, 8.382], [7.405, 8.448, 8.227], [1.803, 9.429, 10.158], [0.814, 1.424, 7.291], [8.409, 8.034, 5.4], [5.873, 8.886, 7.838], [0.779, 6.255, 13.452], [0.693, 5.272, 6.976], [4.976, 9.132, 11.075], [6.357, 9.004, 11.967], [3.574, 0.929, 6.183], [9.287, 2.164, 8.775], [5.38, 2.75, 9.801], [3.861, 0.274, 7.659], [3.778, 9.744, 11.988], [2.281, 0.068, 5.671], [0.428, 9.318, 9.296], [1.769, 6.907, 12.339], [8.413, 5.268, 11.062], [6.922, 6.58, 16.118], [0.366, 6.44, 9.623], [9.081, 1.288, 10.129], [6.609, 7.893, 17.085], [2.171, 9.779, 11.689], [7.872, 6.982, 7.722], [10.147, 10.115, 5.62], [5.003, 0.852, 5.385], [4.669, 7.61, 10.667], [10.188, 7.899, 9.498], [0.218, 3.897, 7.64], [6.626, 2.646, 10.845], [1.658, 0.786, 11.967], [9.927, 5.966, 6.205], [1.153, 6.205, 8.203], [5.73, 5.856, 12.581], [7.592, 0.254, 5.394], [1.588, 8.538, 12.592], [3.555, 4.084, 8.148], [7.511, 1.303, 10.506], [4.556, 5.126, 10.291], [5.066, 8.086, 17.437], [1.008, 2.151, 11.299], [6.264, 4.364, 6.39], [4.594, 6.189, 11.516], [9.865, 10.404, 9.847], [9.719, 5.366, 10.077], [4.898, 4.13, 9.062], [9.867, 1.967, 11.399], [6.743, 2.852, 5.94], [3.355, 4.049, 6.523], [8.759, 5.116, 12.675], [0.94, 9.397, 7.773], [4.732, 4.597, 5.834], [8.635, 9.6, 5.922], [7.57, 8.821, 9.773], [4.553, 9.538, 22.8], [7.301, 9.119, 16.285], [0.621, 0.734, 20.835], [5.747, 7.961, 20.448], [9.684, 4.096, 19.269], [7.322, 0.791, 24.56], [2.024, 9.536, 22.594], [0.782, 2.538, 24.182], [7.322, 7.794, 24.571], [2.687, 1.885, 18.665], [7.321, 4.287, 24.566], [4.878, 4.292, 24.608], [9.592, 0.746, 19.366], [4.878, 7.786, 24.611], [4.557, 2.54, 22.795], [7.464, 7.409, 18.432], [8.364, 0.755, 21.035], [8.416, 4.353, 20.929], [5.956, 4.378, 20.802], [8.224, 2.418, 19.073], [6.027, 2.538, 24.188], [9.8, 9.537, 22.803], [4.328, 0.826, 19.045], [3.285, 4.171, 20.74], [6.902, 2.567, 20.534], [4.88, 0.79, 24.611], [7.273, 6.047, 22.611], [6.025, 9.538, 24.192], [0.276, 2.367, 19.043], [0.477, 7.986, 20.772], [9.529, 7.998, 19.109], [0.776, 6.038, 24.184], [1.796, 2.398, 20.461], [1.766, 9.567, 20.485], [5.688, 0.581, 17.636], [3.439, 7.788, 23.079], [6.021, 6.039, 24.192], [0.758, 4.219, 20.651], [5.854, 0.678, 20.471], [8.686, 7.79, 23.093], [3.04, 7.757, 20.985], [7.271, 9.54, 22.607], [7.005, 6.04, 20.287], [4.556, 6.04, 22.792], [10.134, 4.292, 24.613], [8.153, 9.784, 18.932], [2.075, 7.791, 24.558], [5.269, 2.755, 19.15], [9.802, 6.042, 22.799], [1.396, 6.208, 20.58], [7.007, 9.534, 20.589], [3.196, 0.82, 20.964], [3.442, 4.289, 23.076], [3.501, 4.354, 18.009], [9.644, 7.082, 17.094], [2.028, 2.541, 22.594], [3.283, 9.536, 19.024], [2.075, 4.285, 24.551], [4.136, 7.677, 19.191], [3.444, 0.788, 23.077], [8.69, 4.29, 23.091], [10.135, 0.79, 24.611], [9.804, 2.542, 22.799], [0.78, 9.536, 24.184], [8.326, 7.779, 20.861], [8.692, 0.79, 23.088], [2.075, 0.786, 24.548], [0.303, 9.576, 18.898], [7.508, 0.505, 16.855], [2.026, 6.045, 22.598], [10.133, 7.786, 24.615], [7.277, 2.544, 22.605], [2.375, 6.622, 18.835], [5.883, 0.692, 13.684], [5.225, 5.882, 19.11], [0.923, 2.15, 16.904], [8.759, 4.902, 15.654], [1.445, 3.436, 12.115], [6.648, 4.448, 13.902], [7.967, 5.0, 18.402], [3.274, 6.361, 12.488], [9.453, 0.936, 17.239], [0.301, 4.318, 17.461], [8.39, 5.882, 16.92], [0.112, 4.06, 13.704], [9.333, 7.412, 14.028], [6.184, 2.555, 12.408], [4.431, 4.278, 19.389], [1.875, 5.702, 16.872], [10.144, 6.106, 19.466], [7.26, 1.391, 15.146]]}, "structure_after_r2SCAN": {"cell_angstrom": [10.5, 10.5, 30.0], "elements": "O O O O Si O O Si Si Si O O Si O O O O Si Si O O O O O Si Si O Si O O O O O Si Si Si O Si Si Si Si O O O O O O Si O O O O O O O O O O Si Si Si O O Si O O Si O O O Si O O O O O Hf O O Hf O O O O Hf O O O O O O O Hf O Hf O Hf O O Hf O O Hf Hf Hf Hf O Hf Hf O O Hf O O Hf O O O O O O Hf Hf O Hf O O O O O Hf Hf Hf O O Hf O Hf O O Hf O O O O Pb O Pb O O Pb O O O O V Pb Pb O V Pb O O", "tags": "1011010000011000100100010110010101111111100011011001010111101110100100012111122221221221111122111222111211122112121221212111211212122222122112221111111111111111111", "positions_angstrom": [[1.6, 6.541, 10.767], [8.428, 9.501, 7.531], [1.26, 2.368, 9.708], [7.912, 6.703, 11.2], [6.46, 1.243, 6.055], [8.932, 8.948, 12.252], [7.334, 5.438, 5.772], [0.918, 10.482, 6.569], [5.293, 10.36, 8.299], [8.407, 6.592, 6.23], [3.147, 2.494, 6.138], [7.588, 4.102, 10.438], [7.785, 8.304, 11.334], [2.041, 4.934, 6.108], [6.105, 4.55, 8.021], [6.341, 0.931, 7.647], [5.187, 10.242, 9.896], [0.314, 2.493, 8.382], [7.405, 8.448, 8.227], [1.886, 9.551, 10.112], [0.814, 1.424, 7.291], [8.409, 8.034, 5.4], [5.873, 8.886, 7.838], [0.741, 6.49, 13.376], [0.693, 5.272, 6.976], [5.047, 9.158, 11.096], [6.4, 8.962, 11.976], [3.574, 0.929, 6.183], [9.287, 2.164, 8.775], [5.398, 2.791, 9.858], [3.861, 0.274, 7.659], [3.877, 9.864, 11.986], [2.281, 0.068, 5.671], [0.478, 9.354, 9.312], [1.861, 6.941, 12.296], [8.559, 5.229, 11.098], [7.831, 7.609, 15.782], [0.46, 6.455, 9.648], [9.107, 1.298, 10.133], [7.537, 8.902, 16.769], [2.299, 9.907, 11.627], [7.872, 6.982, 7.722], [10.147, 10.115, 5.62], [5.003, 0.852, 5.385], [4.647, 7.652, 10.691], [10.287, 7.924, 9.598], [0.218, 3.897, 7.64], [6.706, 2.79, 10.834], [1.686, 0.853, 11.983], [9.927, 5.966, 6.205], [1.153, 6.205, 8.203], [5.811, 5.814, 12.465], [7.592, 0.254, 5.394], [1.718, 8.621, 12.504], [3.555, 4.084, 8.148], [7.541, 1.372, 10.56], [4.529, 5.177, 10.239], [5.999, 9.078, 17.142], [1.007, 2.228, 11.333], [6.264, 4.364, 6.39], [4.627, 6.202, 11.493], [9.874, 10.411, 9.833], [9.865, 5.354, 10.121], [4.898, 4.13, 9.062], [9.876, 1.941, 11.424], [6.743, 2.852, 5.94], [3.355, 4.049, 6.523], [8.837, 4.75, 12.628], [0.94, 9.397, 7.773], [4.732, 4.597, 5.834], [8.635, 9.6, 5.922], [7.6, 8.74, 9.785], [5.498, 10.44, 22.507], [8.241, 10.136, 15.975], [1.58, 1.621, 20.542], [6.694, 8.888, 20.13], [10.633, 5.002, 18.967], [8.267, 1.694, 24.267], [2.969, 10.438, 22.301], [1.727, 3.44, 23.889], [8.267, 8.696, 24.278], [3.645, 2.818, 18.396], [8.267, 5.189, 24.273], [5.824, 5.194, 24.315], [10.572, 1.637, 19.072], [5.824, 8.688, 24.318], [5.502, 3.442, 22.502], [8.397, 8.366, 18.088], [9.327, 1.67, 20.734], [9.375, 5.198, 20.643], [6.894, 5.29, 20.522], [9.142, 3.293, 18.716], [6.972, 3.441, 23.896], [10.746, 10.44, 22.51], [5.283, 1.744, 18.756], [4.216, 5.102, 20.438], [7.862, 3.491, 20.234], [5.825, 1.693, 24.318], [8.218, 6.949, 22.318], [6.971, 10.44, 23.899], [1.219, 3.272, 18.777], [1.429, 8.873, 20.48], [10.48, 8.879, 18.811], [1.722, 6.941, 23.892], [2.74, 3.309, 20.182], [2.717, 10.457, 20.196], [6.637, 1.541, 17.341], [4.384, 8.691, 22.787], [6.966, 6.942, 23.899], [1.69, 5.121, 20.364], [6.808, 1.582, 20.17], [9.631, 8.692, 22.8], [3.997, 8.65, 20.684], [8.217, 10.442, 22.314], [7.918, 6.945, 20.01], [5.501, 6.943, 22.499], [11.079, 5.194, 24.32], [9.102, 10.709, 18.622], [3.02, 8.694, 24.265], [6.211, 3.677, 18.873], [10.747, 6.944, 22.506], [2.362, 7.1, 20.28], [7.962, 10.45, 20.296], [4.147, 1.736, 20.678], [4.387, 5.192, 22.784], [4.446, 5.273, 17.701], [10.552, 7.902, 16.795], [2.974, 3.443, 22.301], [4.243, 10.454, 18.751], [3.02, 5.188, 24.258], [5.079, 8.591, 18.876], [4.389, 1.691, 22.784], [9.635, 5.193, 22.798], [11.08, 1.692, 24.318], [10.75, 3.444, 22.506], [1.726, 10.438, 23.891], [9.278, 8.683, 20.546], [9.637, 1.692, 22.796], [3.02, 1.689, 24.255], [1.255, 10.453, 18.599], [8.495, 1.513, 16.632], [2.971, 6.947, 22.305], [11.078, 8.689, 24.322], [8.222, 3.447, 22.312], [3.321, 7.532, 18.521], [7.299, 0.827, 13.451], [6.162, 6.799, 18.809], [1.985, 3.025, 16.629], [9.43, 5.677, 15.575], [1.413, 3.507, 12.152], [6.871, 4.595, 13.911], [8.836, 5.96, 18.252], [3.341, 6.366, 12.539], [10.475, 1.84, 16.941], [1.258, 5.16, 17.151], [9.174, 6.809, 16.706], [0.158, 4.25, 13.843], [10.182, 8.569, 13.989], [6.432, 2.758, 12.436], [5.362, 5.198, 19.08], [2.712, 6.641, 16.545], [11.134, 6.994, 19.141], [8.282, 2.254, 14.844]]}, "run_times": ["melt and quench of 2 cells with the learned potential PET-MAD, 64 runs (163 atoms): 3,244 to 5,828 s each on 4 vCPUs (AMD EPYC, Intel Xeon).", "r²SCAN relaxation, 127 runs (163 atoms): 108 to 819 s each on 16 vCPUs (AMD EPYC, Intel Xeon).", "HSE06 single point, 4 runs (163 atoms): 756 to 891 s each on 16 vCPUs (AMD EPYC)."]}